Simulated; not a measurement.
{"step": "Al(acac)(CH3)* → Al(acac)* + CH3*", "abbreviations": {"acac": "acetylacetonate, C5H7O2"}, "face": "Mo(110)", "about": "Part of a network of reactions for the thermal atomic layer deposition of Mo on itself. The slab was cut from the crystal at rev-vdW-DF2's lattice (a = 3.149 Å), and is 6.7 Å thick, with its lowest 50% of atoms held. In rev-vdW-DF2's tests of this slab with Cl, CO and an adatom, a finer k-mesh than the energies' moved an energy of adsorption by up to 0.03 eV (1.5%), a wider cell (where the site was the same) by 0.02 eV (0.8%), and more held layers by 0.02 eV (0.9%), where the percentages are of those energies' mean size. ", "method": "Plane-wave PAW DFT in our DFT code. rev-vdW-DF2 made the structures and vibrations, from starts that learned potentials proposed, and r²SCAN+rVV10, optB88-vdW and RPBE are single points on those structures. optB88-vdW is close kin to rev-vdW-DF2, so their agreement shows little, and RPBE has no dispersion, so it binds large fragments too weakly. A star marks what is adsorbed. Each fragment is alone in its cell on a clean face, where a film that grows is crowded and rough. Energies are electronic, with no zero-point energy unless they say so. The slab is Mo64, with its lowest 32 atoms held, in a cell of 1.12 nm² by 25 Å, with a dipole correction. Its k-mesh is 2×2 shifted for structures and 3×3 for energies, which are extrapolated from a Gaussian smearing of 0.2 eV. Each energy had a search for lower electronic states. rev-vdW-DF2's also tested for a magnet, and the other methods have spin only where it found one. Wavenumbers are with the slab held still, so by the reduced mass the stretch of a bond to one of its atoms is too low, by up to about half where that atom is much the lighter. Reactants and products are each at their lowest found, and apart, from runs that aren't among those timed here. Atoms count as bonded within 1.22 times the sum of their covalent radii plus 0.1 Å, and hollows of different stacking aren't told apart.", "search": "The learned potential PET-MAD began 18 scans and 40 guesses with the bonds half made, and refined the lowest, which it also tried at 24 other places. Another learned potential climbed from 32 copies of the lowest tops. DFT tried 2 of the lowest paths, and a lower one may exist. Moves between sites and conformers are taken to be faster than the step. One calculator jumped between all these structures, which is the likely cause of any warning on its trajectory's energy.", "known_errors": ["Against 15 barriers of small molecules on Ru, Rh, Ir and NiAl, derived from measurements (three are those of functionals that match molecular beams, one of them RPBE), the mean absolute error was 0.41 eV (46% of the mean size) in rev-vdW-DF2, 0.50 (55%) in r²SCAN+rVV10, 0.35 (39%) in optB88-vdW and 0.16 (18%) in RPBE. On average rev-vdW-DF2 put the 7 from the gas 0.56 eV (77%) too low, the 5 splittings on the surface 0.29 eV (31%) too low and the 3 recombinations 0.28 eV (22%) too high. In rev-vdW-DF2, 29 differences between them of over 0.2 eV (0.87 on average) were 58% off, and 86% had the right sign. So rev-vdW-DF2 missed our pass mark (0.2 eV and 25%, with differences under 50% off and 85% right in sign). RPBE met it. Trends between faces are barely tested. No measured case had a halogen, a precursor or a large ligand, or was on Mo or a silicide.", "In all 26 whole reactions that were checked against tabulated enthalpies (of metal halides, carbonyls and RuO₄), all four methods put the way from the gaseous precursor to the film too far uphill, by a mean 1.6 to 1.9 eV a molecule (47% to 57% of the mean size). Their spread doesn't show this error, and how it's shared among the steps is unknown.", "A random 162 steps were searched again on PET-MAD alone, about three times as hard and from another seed. In rev-vdW-DF2 its top was over 0.1 eV lower (about 14% of a typical barrier) in 24, and that much higher in 11. Only 10 of the lower ones were converged saddles that lead to the products, and those were at most 0.5 eV lower.", "As a test of the program alone, VASP made r²SCAN+rVV10 single points on the same structures for 1099 steps of smaller fragments without spin. Its barriers differed from our DFT code's by a mean 0.004 eV (0.6% of their mean size), and by at most 0.03."], "outcome": "The top is a saddle that was converged on DFT's forces, with a negative curvature along its mode. DFT relaxations from its two sides gave the structures before and after it. Those could stop at 0.05 eV/Å, so either may be a shelf and no true minimum.", "top_above_the_reactants_eV": {"rev-vdW-DF2": 1.03, "r²SCAN+rVV10": 1.12, "optB88-vdW": 1.1, "RPBE": 1.36, "range": "0.33 eV, 29% of their mean size (0.09 eV without RPBE)"}, "reaction_energy_eV": {"rev-vdW-DF2": 0.04, "r²SCAN+rVV10": 0.06, "optB88-vdW": 0.15, "RPBE": 0.42, "range": "0.38 eV, 227% of their mean size (0.11 eV without RPBE)", "signs": "agree"}, "rates": {"about": "By transition-state theory, at kT/h over the highest in free energy of the top and the two sides, with no tunnelling, diffusion or count of equivalent paths. Where two fragments meet, a constant is per site, and is to be multiplied by both coverages. The adsorbate's atoms vibrate harmonically on a rigid slab, with imaginary modes and those under 50 cm⁻¹ raised to that, which understates the entropy of what is loosely bound.", "°C": [200, 300, 400], "forward": {"rev-vdW-DF2_zero_point_change_to_the_top_eV": -0.07, "rev-vdW-DF2_prefactor_over_the_top_at_300_°C_per_s": "1.4e+12", "log10_rate_constant_per_s": {"rev-vdW-DF2": [2.0, 3.8, 5.0], "r²SCAN+rVV10": [1.0, 3.0, 4.4], "optB88-vdW": [1.2, 3.1, 4.5], "RPBE": [-1.6, 0.8, 2.5], "range": [3.6, 3.0, 2.5], "range_without_RPBE": [1.0, 0.8, 0.6]}}, "backward": {"rev-vdW-DF2_zero_point_change_to_the_top_eV": -0.02, "rev-vdW-DF2_prefactor_over_the_top_at_300_°C_per_s": "2.3e+13", "log10_rate_constant_per_s": {"rev-vdW-DF2": [3.0, 4.9, 6.1], "r²SCAN+rVV10": [2.3, 4.3, 5.7], "optB88-vdW": [3.4, 5.2, 6.5], "RPBE": [3.5, 5.2, 6.5], "range": [1.2, 0.9, 0.8], "range_without_RPBE": [1.1, 0.9, 0.8]}}}, "in_rev-vdW-DF2": {"apart": {"Al(acac)(CH3)*": "Al to 3 Mo; H to 1 Mo (×2); C to 2 Mo; O to 1 Mo (×2); C to 1 Mo (×2); C to 3 Mo", "Al(acac)*": "Al to 3 Mo; C to 1 Mo (×2); H to 1 Mo; C to 3 Mo; O to 1 Mo (×2); C to 2 Mo", "CH3*": "C to 3 Mo"}, "along_the_path": {"before": {"eV_against_the_top_on_the_structures_mesh": -1.02, "parting_Al1–C2_Å": 1.96, "bonded": "Al to 3 Mo; H to 1 Mo (×2); C to 2 Mo; O to 1 Mo (×2); C to 1 Mo (×2); C to 3 Mo"}, "top": {"eV_against_the_top_on_the_structures_mesh": 0.0, "parting_Al1–C2_Å": 2.62, "bonded": "Al to 3 Mo; C to 2 Mo (×3); H to 1 Mo (×2); O to 1 Mo (×2); C to 1 Mo (×2)"}, "after": {"eV_against_the_top_on_the_structures_mesh": -0.32, "parting_Al1–C2_Å": 3.07, "bonded": "Al to 3 Mo; C to 3 Mo; H to 1 Mo (×3); C to 2 Mo (×2); O to 1 Mo (×2); C to 1 Mo (×2)"}}, "at_the_top": {"bonds_to_the_slab_Å": {"Al1–Mo(s)": [2.6, 2.67, 2.89], "C2–Mo(s)": [2.36, 2.45], "H3–Mo(s)": [2.02], "C10–Mo(s)": [2.52, 2.64], "O11–Mo(s)": [2.18], "C12–Mo(s)": [2.27], "C14–Mo(s)": [2.41, 2.65], "C15–Mo(s)": [2.56], "H17–Mo(s)": [2.05], "O19–Mo(s)": [2.26]}, "own_bonds_Å": {"C2–H3": 1.17, "C6–C10": 1.51, "Al1–O11": 1.85, "C10–O11": 1.41, "C10–C12": 1.43, "C12–C14": 1.46, "C14–C15": 1.5, "C15–H17": 1.16, "Al1–O19": 1.81, "C14–O19": 1.42}, "bader_charge_e": -1.25, "bader_charges_e": {"Al1": 1.49, "C2": -0.52, "C6": 0.0, "C10": 0.31, "O11": -1.28, "C12": -0.18, "C14": 0.25, "C15": -0.04, "O19": -1.29}, "work_function_eV": {"clean": 4.84, "with_it": 3.73}, "d_band_centre_of_the_bonded_atoms_when_clean_eV": -0.21, "largest_move_of_a_slab_atom_Å": 0.16, "wavenumbers_cm-1": "149i 71 90 131 141 160 179 220 224 235 252 263 272 284 322 350 359 371 375 431 487 541 549 586 642 688 700 809 819 922 981 994 1028 1044 1139 1178 1188 1238 1294 1313 1346 1374 1396 1409 1410 1433 1514 2235 2240 2793 2815 2864 2923 2956 3003 3027 3060", "structure_Å": "Al1 0.00 0.00 2.19; C2 -1.37 2.22 1.98; H3 -2.49 2.52 1.86; H4 -0.90 3.18 2.29; H5 -1.43 1.65 2.94; C6 -2.87 -2.89 2.96; H7 -3.79 -2.48 2.49; H8 -2.94 -3.99 2.96; H9 -2.86 -2.54 4.01; C10 -1.62 -2.42 2.26; O11 -1.55 -1.02 2.25; C12 -0.45 -3.22 2.38; H13 -0.55 -4.17 2.91; C14 0.90 -2.77 2.07; C15 2.02 -3.61 2.63; H16 2.62 -3.01 3.33; H17 2.83 -3.98 1.88; H18 1.66 -4.53 3.11; O19 1.17 -1.38 2.20; Mo(s) -1.73 -0.95 0.08; Mo(s) 1.16 -0.97 -0.01; Mo(s) 0.13 1.60 0.15; Mo(s) -2.58 1.67 0.03; Mo(s) -0.77 -3.51 0.16; Mo(s) 1.98 -3.55 0.07"}}, "run_times": ["a search for a fragment's poses with the learned potential PET-MAD (83 atoms): 507 s on 16 vCPUs (AMD EPYC).", "a search for a step's saddles with the learned potential PET-MAD (83 atoms): 897 s on 16 vCPUs (AMD EPYC).", "rev-vdW-DF2 search for a saddle and its ends in our DFT code, with the learned potential PET-MAD choosing the steps (83 atoms): 867 s on 16 vCPUs (AMD EPYC).", "rev-vdW-DF2 relaxation of a slab in our DFT code (64 atoms): 29 s on 16 vCPUs (AMD EPYC).", "rev-vdW-DF2 single point on a slab in our DFT code, with a search for lower electronic states, 3 runs (64 to 83 atoms): 20 to 630 s each on 16 vCPUs (AMD EPYC, Intel Xeon).", "r²SCAN+rVV10 single point on a slab in our DFT code, with a search for lower electronic states, 2 runs (64 to 83 atoms): 166 to 205 s each on 16 vCPUs (AMD EPYC).", "optB88-vdW single point on a slab in our DFT code, with a search for lower electronic states, 2 runs (64 to 83 atoms): 41 to 78 s each on 16 vCPUs (AMD EPYC).", "RPBE single point on a slab in our DFT code, with a search for lower electronic states, 2 runs (64 to 83 atoms): 45 to 72 s each on 16 vCPUs (AMD EPYC, Intel Xeon).", "searches for saddles and their ends with a learned potential, and not DFT (83 atoms): 25 s on one shared H100.", "rev-vdW-DF2 force constants of an adsorbate by finite differences in our DFT code, 4 runs (83 atoms): 571 to 1,486 s each on 16 vCPUs (Intel Xeon)."]}